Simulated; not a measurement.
{"formula": "HfO2", "space_group": "Pmn2_1", "property": "effective masses", "method": {"name": "r²SCAN without spin–orbit coupling or phonons, as the bare bands' conductivity masses, averaged over each edge's carriers at 300 K", "program": "The DFT code and BoltzTraP2 26.3.1", "known_error": "We have no test on bands as narrow as its holes', whose masses depend strongly on the functional, and whose real carriers often hop as small polarons, while in our tests the electrons' masses of 12 semiconductors were 8% off HSE06's."}, "notes": ["A carrier's mass is the harmonic mean over directions.", "The distance to the next band is the least at one k-point, among the states within 0.1 eV of the edge.", "Coordinates of k are in the reciprocal axes of the conventional cell.", "The remaining notes are on the crystal's structure and ground state.", "The gap in r²SCAN is typically 20 to 30% too narrow, by our tests."], "structure": {"cell": {"a": 3.423, "b": 5.161, "c": 3.785}, "sites": [["Hf", "2a", 0, 0.238, 0], ["O", "2a", 0, 0.0554, 0.4931], ["O", "2a", 0, 0.569, 0.3456]], "relaxed_in": "r²SCAN", "starting_structure": "a calculated one from the Open Quantum Materials Database"}, "values": {"electron_mass_mₑ": 1.2, "electron_masses_by_direction_mₑ": {"along a": 0.76, "along c": 0.92, "along b": 30}, "electron_density_of_states_mass_mₑ": 3.9, "effective_density_of_conduction_states_at_300_K_per_cm3": 1.9e+20, "conduction_bottom_at": "near k = (0.29, 0.49, 0)", "distance_to_the_next_conduction_band_eV": 1.27, "hole_mass_mₑ": 3.0, "hole_masses_by_direction_mₑ": {"along c": 1.9, "along a": 2.6, "along b": 13}, "hole_density_of_states_mass_mₑ": 4.7, "effective_density_of_valence_states_at_300_K_per_cm3": 2.5e+20, "valence_top_at": "zone-boundary point k = (0, 0.5, 0)", "distance_to_the_next_valence_band_eV": 0.0}, "ground_state": {"method": "r²SCAN", "program": "dft", "energy_above_hull_meV_per_atom": 41, "magnetic_order": "none"}, "notes_on_the_results": {"notes": ["The remaining notes are on the crystal's structure and ground state.", "The crystal lies 41 meV per atom above another structure of this formula, a measured one (COD 1528988) in space group P2_1/c."]}, "run_times": {"this_property": ["r²SCAN single point with band energies, 6 runs (6 atoms, 144 k-points): from 4 s (bands at 1 k-point) to 11 s (bands at 320 k-points) on 4 vCPUs (AMD EPYC), summing to 46 s.", "BoltzTraP2, band interpolation and Boltzmann transport (6 atoms, 3 bands, 631 irreducible k-points): 12 s on 4 vCPUs (AMD EPYC).", "Together these used 3.9 vCPU-minutes."]}}